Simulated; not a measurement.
{"formula": "SnGe3Te4", "space_group": "Pmmm", "property": "surface energy and work function", "of": {"face": "(1 0 0)", "termination": "half a plane of Ge2Te2, with SnGeTe2 at 2.13 Å beneath it as cut"}, "method": {"name": "r²SCAN+rVV10 on a slab", "program": "dft", "known_error": "In our r²SCAN tests, work functions were 0.2 eV too low on average and up to 0.7 (37 faces of 16 crystals), and five elements' mean surface energies within 21% of measurement; compounds' are untested."}, "notes": ["The surface stress is rough: in our test on one face of a metal, it went from 0.8 to 1.9 N/m with the mesh and the thickness.", "The cut leaves half of one plane on each side, and a face that ends in a whole plane can have very different values.", "The cut breaks 11.6 Ge–Te (2.95 to 3.04 Å) and 3.9 Sn–Te (3.10 Å) bonds per nm², for the two new faces together.", "The slab is bare and stoichiometric. A learned potential (PET-OMat) chose its cut and starting positions, from which r²SCAN+rVV10 relaxed it, with its middle held. A reconstruction may have been missed, and no other thickness was tried.", "The values leave out spin–orbit coupling."], "caution": "Some of these results are doubtful; see the notes after them.", "structure": {"cell": {"a": 4.267, "b": 6.049, "c": 8.554}, "sites": [["Sn", "1a", 0, 0, 0], ["Ge", "1c", 0, 0, 0.5], ["Ge", "2t", 0.5, 0.5, 0.2531], ["Te", "1e", 0, 0.5, 0], ["Te", "1g", 0, 0.5, 0.5], ["Te", "2s", 0.5, 0, 0.2622]], "relaxed_in": "r²SCAN+rVV10", "starting_structure": "a calculated one from the Alexandria database", "slab": {"atoms": 24, "thickness_A": 12.8, "surface_cell": {"a": 6.05, "b": 8.55, "gamma": 90.0}}}, "values": {"surface_energy_J_per_m2": 0.44, "work_function_eV": 4.27, "tensile_surface_stress_averaged_over_directions_N_per_m": 0.0, "outer_atoms_move_out_from_slab_middle_A": {"Ge": -0.38, "Te": 0.01}}, "ground_state": {"method": "r²SCAN+rVV10", "program": "dft", "energy_above_hull_meV_per_atom": 53, "magnetic_order": "none"}, "notes_on_the_results": {"notes": ["Relaxed in a learned potential, the crystal itself gains a little by distorting, which may have lowered this surface energy by up to 0.03 J/m².", "The slab has a gap of 0.19 eV, at whose middle the Fermi level is taken.", "Another cut of this face gives 0.45 J/m², as the mean of its two sides.", "The remaining notes are on the crystal's structure and ground state.", "Another structure of this formula, one from Alexandria in space group Pmn2_1, lies 13 meV per atom below the crystal.", "The ground state's bands, in r²SCAN+rVV10, touch or overlap only slightly, and that functional can close a real gap."]}, "run_times": {"this_property": ["The learned potential PET-OMat, first guess at the structure, which DFT may not use (8 atoms): 15 s on 4 vCPUs (Intel Xeon).", "The learned potential PET-OMat, screening and relaxations of candidate slabs, 4 runs (at most 128 atoms): from 26 s (1 face) to 2.3 min (13 faces) on 16 vCPUs, summing to 4.2 min.", "r²SCAN+rVV10 relaxation in a fixed cell, 6 runs (cell with vacuum): from 26 s (16 atoms, 54 k-points, 4 steps) to 51 s (32 atoms, 18 k-points, 5 steps) on 16 vCPUs (AMD EPYC), summing to 4.1 min.", "r²SCAN+rVV10 single point, 10 runs: from 12 s (8 atoms, 1,008 k-points) to 47 s (32 atoms, 63 k-points, cell with vacuum) on 16 vCPUs (AMD EPYC), summing to 4.9 min.", "r²SCAN+rVV10 single point with band energies, 6 runs (cell with vacuum): from 37 s (16 atoms, 117 k-points, bands at 26 k-points) to 61 s (24 atoms, 63 k-points, bands at 16 k-points) on 16 vCPUs (AMD EPYC), summing to 5.0 min.", "Together these used 4.9 vCPU-hours.", "These runs were for 6 cuts of its faces together."]}}